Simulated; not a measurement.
{"formula": "Fe2Se", "space_group": "Cmcm", "property": "orbital make-up of the electronic states", "method": {"name": "r²SCAN+rVV10, with Löwdin's projections of the states", "program": "our DFT code", "known_error": "In our tests on 61 crystals, our DFT code and VASP agreed within 0.05 eV on a centre and 1 point on a share nine times in ten, but another choice of orbitals often changes a share by 10 to 60% of itself, and typically moves a centre by 0.1 eV, or by 0.3 for an early metal's d and 0.7 for a metal's p."}, "notes": ["Our DFT code projects the states on free atoms' orbitals, made orthogonal by Löwdin's method, and our own script averages over energy, so counts and shares are approximate.", "A shell's centre is the mean energy of the middle 80% of its filled states, over all its element's atoms, and its marks are the means around their 10% and 90% points. Its count includes its share of the bonds, so a formally empty shell has one too.", "Energies are from the Fermi level, and states are counted down to −12 eV, or −17 for Se 4p. A shell may have gaps between its marks, so its centre is a mean and needn't be a level. Weight in a distant band can pull a mark far out, and the centre too.", "Densities of states are of both spins, and are converged to about 5%, except beside narrow peaks and in dips. Those at the Fermi level are averaged over about 0.1 eV, so beside a steep edge they take in its tail.", "The rest of the states lies in shells that aren't named, such as most elements' outer s, or in no orbital, as between the atoms. Most metals' empty p shells aren't projected on, so their neighbours' counts and shares take in part of that weight.", "These states are calculated without spin–orbit coupling, which would split Se 4p.", "The remaining notes are on the crystal's structure and ground state.", "r²SCAN+rVV10 can give a metal moments that are too large, or that the real one lacks, and can choose the wrong order.", "r²SCAN puts the magnetic metals Cr, Fe and Co too low in energy beside many of their compounds, so this crystal's energy above the hull may be too high."], "caution": "The crystal's structure or ground state is in some doubt; see the notes after the results.", "values": {"filled_shells": {"Fe 3d": {"electrons_per_atom": 6.6, "centre_eV": -2.9, "lower_mark_eV": -4.9, "upper_mark_eV": -0.9}, "Se 4p": {"electrons_per_atom": 4.5, "centre_eV": -3.59, "lower_mark_eV": -5.9, "upper_mark_eV": -0.9}}, "states_at_the_fermi_level_per_eV_per_atom": 0.47, "mean_states_per_eV_per_atom_in_ranges_from_the_fermi_level": {"−1.5 to 0 eV": 0.8, "−0.3 to 0 eV": 0.5, "0 to 0.3 eV": 0.49, "0 to 1.5 eV": 0.66}, "shares_at_the_fermi_level_percent": {"Fe 3d": 69, "Se 4p": 23, "the rest": 8}, "states_at_the_fermi_level_per_eV_per_atom_of_its_element": {"Fe 3d": 0.49, "Se 4p": 0.32}}, "structure": {"cell": {"a": 3.867, "b": 16.202, "c": 3.213}, "sites": [["Fe", "4c", 0, 0.0654, 0.25], ["Fe", "4c", 0, 0.4427, 0.25], ["Se", "4c", 0, 0.6666, 0.25]], "relaxed_in": "r²SCAN+rVV10", "starting_structure": "a calculated one from the Alexandria database"}, "ground_state": {"method": "r²SCAN+rVV10", "program": "our DFT code", "energy_above_hull_meV_per_atom": 123, "magnetic_order": "antiferromagnetic", "kind_of_order_is_decided_in_this_method": false}, "notes_on_the_results": {"notes": ["Within 1.5 eV of the Fermi level the density of states, per eV and atom and averaged over about 0.1 eV, is highest (1.03) at +1.15 eV. Within 1.5 eV of the Fermi level it is lowest (0.41) at +0.65 eV.", "The remaining notes are on the crystal's structure and ground state.", "The magnetic order is undecided, since the lowest states are too close to rank with confidence."]}, "run_times": {"this_property": ["Our DFT code, r²SCAN+rVV10 single point with density of states (12 atoms, 297 k-points, 1,360-point k-mesh for the density of states, spin-polarised): 1.7 min on 16 vCPUs (AMD EPYC)."]}}